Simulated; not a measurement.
{"formula": "RbAuPSe2S", "space_group": "C2/m", "property": "relaxed structure and formation energy", "method": {"name": "r²SCAN+rVV10", "program": "dft"}, "notes": ["A learned potential took the relaxation's first steps, and DFT finished it. No distortion of lower symmetry was looked for, except any that an order of spins or orbitals brings, so the crystal may be unstable against one.", "The values with spin–orbit coupling rest on a further run, with no atom moved. All the others leave it out.", "The hull is built from a list of measured and predicted phases of these elements, in the same method. Most of those were relaxed by a learned potential and then loosely by DFT, which in a few left the potential's cell as it was.", "In our tests the cohesive energies of 22 transition metals missed by 0.4 eV per atom on average, and a compound carries its elements' errors in proportion.", "Our list of phases has no other structure of this formula, so none was compared.", "The gap in r²SCAN+rVV10 is typically 20 to 30% too narrow, by our tests."], "values": {"formation_energy_eV_per_atom": -0.613, "energy_above_hull_meV_per_atom": 1, "cohesive_energy_eV_per_atom": 3.39, "band_gap_eV": 1.37, "gap_is_direct": false, "least_direct_gap_eV": 1.47, "density_g_per_cm3": 5.17, "volume_Å3_per_atom": 26.94, "magnetic_order": "none", "formation_energy_with_spin_orbit_eV_per_atom": -0.604, "band_gap_with_spin_orbit_eV": 1.34, "least_direct_gap_with_spin_orbit_eV": 1.44, "dimensions_of_bonding": 3, "is_polar": false, "nearest_neighbours_Å": {"P–S": 1.98, "P–Se": 2.24, "Au–Se": 2.42, "Rb–S": 3.38}, "neighbours": {"Rb": "3 S (1 at 3.38 and 2 at 3.61 Å) and 6 Se (2 at 3.58, 2 at 3.60 and 2 at 3.64 Å)", "Au": "2 Se at 2.42 Å (177° apart)", "P": "1 S at 1.98 Å, 2 Se at 2.24 Å and 1 P at 2.26 Å", "Se": "1 P at 2.24 Å, 1 Au at 2.42 Å (P–Se–Au 98°) and 3 Rb (1 at 3.58, 1 at 3.60 and 1 at 3.64 Å)", "S": "1 P at 1.98 Å and 3 Rb (1 at 3.38 and 2 at 3.61 Å)"}, "shortest_distances_of_other_pairs_Å": {"Au–Au": 3.4, "Rb–Au": 3.84}, "lowest_mixture_of_other_formulas": [{"formula": "Rb2Au2P2Se6", "space_group": "C2/m", "share_of_atoms": 0.667, "formation_energy_eV_per_atom": -0.567, "structure_is_from": "Alexandria"}, {"formula": "Rb2Au2P2S6", "space_group": "C2/m", "share_of_atoms": 0.333, "formation_energy_eV_per_atom": -0.707, "structure_is_from": "OQMD"}], "energy_above_that_mixture_meV_per_atom": 1}, "structure": {"cell": {"a": 12.181, "b": 7.193, "c": 8.1, "beta": 114.34}, "sites": [["Rb", "4i", 0.2019, 0, 0.7566], ["Au", "4g", 0, 0.2364, 0], ["P", "4i", 0.476, 0, 0.3495], ["Se", "8j", 0.0737, 0.2451, 0.3261], ["S", "4i", 0.2988, 0, 0.2124]], "relaxed_in": "r²SCAN+rVV10", "before_relaxation": {"source": "a calculated one from the Open Quantum Materials Database", "space_group": "C2/m", "cell": {"a": 12.725, "b": 7.36, "c": 8.264, "beta": 113.69}, "sites": [["Rb", "4i", 0.2096, 0, 0.7585], ["Au", "4g", 0, 0.2469, 0], ["P", "4i", 0.4729, 0, 0.3501], ["Se", "8j", 0.0646, 0.2466, 0.3206], ["S", "4i", 0.3033, 0, 0.2242]]}}, "notes_on_the_results": {"notes": ["The formation energy is relative to bcc Rb, fcc Au, black P (measured enthalpies usually start from red P or else from white P, which lies higher), trigonal Se and orthorhombic S₈.", "No moments survive from a start with parallel spins.", "The band gap is indirect, from a point near k = (0.38, 0, −0.23) to a point near k = (0.3, 0, −0.5). At their nearest, the two edges' k-points lie 0.25 Å⁻¹ apart. The least direct gap lies at a point near k = (0.33, 0, −0.43). Here k is in the reciprocal axes of the conventional cell."], "on_the_method": {"known_error": "On compounds with a large volume per atom in our tests, it missed measured formation enthalpies by 0.06 eV per atom and volumes by 1.7% on average. Its competing phases and elements may have used any of our builds. Put on one zero, their energies agreed within 0.13 meV per atom in nine of ten, but about one magnetic run in fifty ended in another state."}}, "run_times": {"relaxation_and_ground_state": ["The learned potential PET-MAD, first guess at the structure, which DFT may not use (12 atoms): 13 s on 4 vCPUs (Intel Xeon).", "r²SCAN+rVV10 single point, 2 runs (12 atoms): 7 s (24 k-points) and 11 s (30 k-points, spin-polarised) on 4 vCPUs (AMD EPYC).", "r²SCAN+rVV10 single point (12 atoms, 135 k-points): 7 s on 16 vCPUs (AMD EPYC).", "r²SCAN+rVV10 relaxation (12 atoms, 30 k-points, 8 steps): 14 s on 16 vCPUs (AMD EPYC).", "r²SCAN+rVV10 single point with band energies, 3 runs (12 atoms, 30 k-points): from 6 s (bands at 70 k-points) to 9 s (bands at 45 k-points) on 16 vCPUs, summing to 21 s.", "r²SCAN+rVV10+SOC single point with band energies (12 atoms, 24 k-points, bands at 13 k-points): 9 s on 16 vCPUs (AMD EPYC).", "Together these used 16 vCPU-minutes."]}}